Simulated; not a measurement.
{"formula": "Ca3Al4Si6", "space_group": "P-3m1", "property": "Bader charges", "method": {"name": "r²SCAN, with Bader's analysis of the density", "program": "our DFT code", "known_error": "In our tests on over 100 crystals, our DFT code's and VASP's mean charges of an element differed by 0.01 e in the median, and by about 0.3 e at most, in perchlorates, where our DFT code's match a calculation with all the electrons."}, "notes": ["Sites are numbered by element in the order of the structure's list, and are given only where an element's atoms differ by 0.05 e or more.", "A Bader charge is not an oxidation state: in a salt it's usually smaller, and in an alloy it also counts how the atoms share the space.", "Our own script averages the atoms' charges, and gives any maximum of the density on a bond between two like atoms of a non-metal or metalloid to those atoms.", "Electrons between the atoms, as in an electride, count as an atom's unless the density has a maximum there."], "structure": {"cell": {"a": 4.091, "c": 18.873}, "sites": [["Ca", "1a", 0, 0, 0], ["Ca", "2c", 0, 0, 0.3772], ["Al", "2d", "1/3", "2/3", 0.141], ["Al", "2d", "1/3", "2/3", 0.7625], ["Si", "2d", "1/3", "2/3", 0.2779], ["Si", "2d", "1/3", "2/3", 0.5184], ["Si", "2d", "1/3", "2/3", 0.8995]], "relaxed_in": "r²SCAN", "starting_structure": "a calculated one, made by putting other elements into a structure from the Materials Project or the Crystallography Open Database and relaxing it with the learned potential PET-OMat"}, "values": {"mean_charges_e": {"Ca": 1.39, "Al": 1.88, "Si": -1.95}, "charges_of_unlike_sites_e": {"Si1": -2.59, "Si2": -0.68, "Si3": -2.58}, "mean_basin_volumes_Å3": {"Ca": 14.3, "Al": 8.0, "Si": 33.1}}, "ground_state": {"method": "r²SCAN", "program": "our DFT code", "energy_above_hull_meV_per_atom": 17, "magnetic_order": "none"}, "run_times": {"this_property": ["Our DFT code, r²SCAN single point with Bader charges (13 atoms, 441 k-points): 8 s on 16 vCPUs (AMD EPYC)."]}}